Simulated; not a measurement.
{"step": "Me-amd* + HCOOH* → HMe-amd* + HCOO*", "abbreviations": {"HMe-amd": "N,N'-dimethylacetamidine, C4H10N2", "Me-amd": "N,N'-dimethylacetamidinate, C4H9N2"}, "face": "Ni(111)", "about": "Part of a network of reactions for the thermal atomic layer deposition of Ni on itself. The slab was cut from the crystal at rev-vdW-DF2's lattice (a = 3.497 Å), and is 6.1 Å thick, with its lowest 50% of atoms held. It's a magnet in rev-vdW-DF2, with up to 0.7 μB on an atom, and the learned potentials that proposed its structures take no spin. In rev-vdW-DF2's tests of this slab with Cl, CO and an adatom, a finer k-mesh than the energies' moved an energy of adsorption by up to 0.01 eV (0.8%), a wider cell (where the site was the same) by 0.007 eV (0.4%), and more held layers by 0.01 eV (0.6%), where the percentages are of those energies' mean size. r²SCAN+rVV10 makes the clean slab a stronger magnet than rev-vdW-DF2 does (0.81 μB an atom against 0.65), and can stand apart on it: counted from CH₄ and H₂, it puts a C atom 0.48 eV higher, against at most 0.13 on the pure metals without spin.", "method": "Plane-wave PAW DFT in our DFT code. rev-vdW-DF2 made the structures and vibrations, from starts that learned potentials proposed, and r²SCAN+rVV10, optB88-vdW and RPBE are single points on those structures. optB88-vdW is close kin to rev-vdW-DF2, so their agreement shows little, and RPBE has no dispersion, so it binds large fragments too weakly. A star marks what is adsorbed. Each fragment is alone in its cell on a clean face, where a film that grows is crowded and rough. Energies are electronic, with no zero-point energy unless they say so. The slab is Ni64, with its lowest 32 atoms held, in a cell of 0.85 nm² by 25 Å, with a dipole correction. Its k-mesh is 2×2 shifted for structures and 3×3 shifted for energies, which are extrapolated from a Gaussian smearing of 0.2 eV. Each energy had a search for lower electronic states. rev-vdW-DF2's also tested for a magnet, and the other methods have spin only where it found one. Wavenumbers are with the slab held still, so by the reduced mass the stretch of a bond to one of its atoms is too low, by up to about half where that atom is much the lighter. Reactants and products are each at their lowest found, and apart, from runs that aren't among those timed here. Atoms count as bonded within 1.22 times the sum of their covalent radii plus 0.1 Å, and hollows of different stacking aren't told apart.", "search": "The learned potential PET-MAD began 18 scans and 40 guesses with the bonds half made, and refined the lowest, which it also tried at 24 other places. Another learned potential climbed from 32 copies of the lowest tops. DFT tried 4 of the lowest paths, and a lower one may exist. Moves between sites and conformers are taken to be faster than the step. One calculator jumped between all these structures, which is the likely cause of any warning on its trajectory's energy.", "known_errors": ["Against 15 barriers of small molecules on Ru, Rh, Ir and NiAl, derived from measurements (three are those of functionals that match molecular beams, one of them RPBE), the mean absolute error was 0.41 eV (46% of the mean size) in rev-vdW-DF2, 0.50 (55%) in r²SCAN+rVV10, 0.35 (39%) in optB88-vdW and 0.16 (18%) in RPBE. On average rev-vdW-DF2 put the 7 from the gas 0.56 eV (77%) too low, the 5 splittings on the surface 0.29 eV (31%) too low and the 3 recombinations 0.28 eV (22%) too high. In rev-vdW-DF2, 29 differences between them of over 0.2 eV (0.87 on average) were 58% off, and 86% had the right sign. So rev-vdW-DF2 missed our pass mark (0.2 eV and 25%, with differences under 50% off and 85% right in sign). RPBE met it. Trends between faces are barely tested. No measured case had a halogen, a precursor or a large ligand, or was on Mo or a silicide.", "A random 162 steps were searched again on PET-MAD alone, about three times as hard and from another seed. In rev-vdW-DF2 its top was over 0.1 eV lower (about 14% of a typical barrier) in 24, and that much higher in 11. Only 10 of the lower ones were converged saddles that lead to the products, and those were at most 0.5 eV lower.", "As a test of the program alone, VASP made r²SCAN+rVV10 single points on the same structures for 1099 steps of smaller fragments without spin. Its barriers differed from our DFT code's by a mean 0.004 eV (0.6% of their mean size), and by at most 0.03."], "outcome": "The top is a saddle that was converged on DFT's forces, with a negative curvature along its mode. DFT relaxations from its two sides gave the structures before and after it. Those could stop at 0.05 eV/Å, so either may be a shelf and no true minimum.", "top_above_the_reactants_eV": {"rev-vdW-DF2": 0.34, "r²SCAN+rVV10": 0.39, "optB88-vdW": 0.34, "RPBE": 0.73, "range": "0.39 eV, 87% of their mean size (0.05 eV without RPBE)"}, "reaction_energy_eV": {"rev-vdW-DF2": -0.43, "r²SCAN+rVV10": -0.54, "optB88-vdW": -0.44, "RPBE": -0.05, "range": "0.49 eV, 134% of their mean size (0.11 eV without RPBE)", "signs": "agree"}, "rates": {"about": "By transition-state theory, at kT/h over the highest in free energy of the top and the two sides, with no tunnelling, diffusion or count of equivalent paths. Where two fragments meet, a constant is per site, and is to be multiplied by both coverages. The adsorbate's atoms vibrate harmonically on a rigid slab, with imaginary modes and those under 50 cm⁻¹ raised to that, which understates the entropy of what is loosely bound.", "°C": [200, 300, 400], "forward": {"rev-vdW-DF2_zero_point_change_to_the_top_eV": -0.03, "rev-vdW-DF2_prefactor_over_the_top_at_300_°C_per_s": "3.3e+11", "log10_rate_constant_per_s": {"rev-vdW-DF2": [8.3, 8.8, 9.3], "r²SCAN+rVV10": [7.7, 8.4, 8.9], "optB88-vdW": [8.2, 8.8, 9.2], "RPBE": [4.1, 5.4, 6.3], "range": [4.2, 3.4, 3.0], "range_without_RPBE": [0.6, 0.4, 0.4]}}, "backward": {"rev-vdW-DF2_zero_point_change_to_the_top_eV": -0.08, "rev-vdW-DF2_prefactor_over_the_top_at_300_°C_per_s": "2.7e+13", "log10_rate_constant_per_s": {"rev-vdW-DF2": [6.0, 7.3, 8.3], "r²SCAN+rVV10": [4.3, 5.9, 7.1], "optB88-vdW": [5.8, 7.2, 8.2], "RPBE": [5.9, 7.3, 8.3], "range": [1.7, 1.4, 1.2], "range_without_RPBE": [1.7, 1.4, 1.2]}}}, "in_rev-vdW-DF2": {"apart": {"Me-amd*": "N to 1 Ni; N to 2 Ni", "HCOOH*": "O to 1 Ni", "HMe-amd*": "N to 2 Ni; C to 1 Ni; N to 1 Ni", "HCOO*": "O to 1 Ni (×2)"}, "along_the_path": {"before": {"eV_against_the_top_on_the_structures_mesh": -0.1, "parting_O19–H20_Å": 1.02, "forming_N11–H20_Å": 2.75, "bonded": "N to 2 Ni (×2); C to 1 Ni; O to 1 Ni"}, "top": {"eV_against_the_top_on_the_structures_mesh": 0.0, "parting_O19–H20_Å": 1.02, "forming_N11–H20_Å": 1.84, "bonded": "N to 2 Ni; C to 1 Ni; N to 1 Ni; O to 1 Ni"}, "after": {"eV_against_the_top_on_the_structures_mesh": -0.81, "parting_O19–H20_Å": 2.06, "forming_N11–H20_Å": 1.03, "bonded": "N to 2 Ni; C to 1 Ni; N to 1 Ni; O to 1 Ni (×2)"}}, "at_the_top": {"bonds_to_the_slab_Å": {"N5–Ni(s)": [1.93, 1.97], "C6–Ni(s)": [2.02], "N11–Ni(s)": [1.98], "O16–Ni(s)": [2.07]}, "own_bonds_Å": {"C1–N5": 1.48, "N5–C6": 1.43, "C6–C7": 1.51, "C6–N11": 1.39, "N11–C12": 1.47, "O16–C17": 1.23, "C17–O19": 1.31}, "bader_charge_e": -0.67, "bader_charges_e": {"C1": 0.3, "N5": -0.99, "C6": 0.65, "C7": 0.02, "N11": -1.02, "C12": 0.29, "O16": -1.16, "C17": 1.57, "O19": -1.13}, "work_function_eV": {"clean": 5.33, "with_it": 3.64}, "d_band_centre_of_the_bonded_atoms_when_clean_eV": -1.46, "moment_of_the_cell_μB": {"clean": 41.45, "with_it": 40.68}, "largest_move_of_a_slab_atom_Å": 0.17, "wavenumbers_cm-1": "116i 62 71 96 119 126 138 150 171 198 206 212 243 253 262 288 298 322 356 484 538 569 659 737 773 897 972 982 997 1030 1060 1072 1085 1117 1180 1200 1267 1326 1343 1369 1381 1382 1405 1408 1416 1426 1431 1439 1615 2792 2850 2889 2902 2932 2958 2959 2968 2997 3002 3030", "structure_Å": "C1 0.00 0.00 2.71; H2 -0.88 -0.54 2.32; H3 -0.36 0.88 3.27; H4 0.55 -0.68 3.38; N5 0.87 0.40 1.57; C6 2.09 1.02 1.96; C7 2.00 2.13 2.99; H8 2.85 2.81 2.92; H9 1.98 1.71 4.02; H10 1.08 2.71 2.83; N11 3.24 0.25 1.87; C12 4.38 0.69 2.69; H13 4.76 1.69 2.41; H14 5.20 -0.03 2.55; H15 4.10 0.70 3.76; O16 4.94 -3.07 2.22; C17 4.12 -2.97 3.13; H18 4.20 -3.60 4.03; O19 3.08 -2.17 3.18; H20 3.07 -1.49 2.41; Ni(s) 0.02 1.45 0.13; Ni(s) 1.16 -0.73 0.04; Ni(s) 2.51 1.56 0.06; Ni(s) 3.67 -0.61 0.14; Ni(s) 4.92 -2.79 0.17"}}, "run_times": ["a search for a fragment's poses with the learned potential PET-MAD (79 atoms): 631 s on 16 vCPUs (AMD EPYC).", "a search for a step's saddles with the learned potential PET-MAD (84 atoms): 1,533 s on 16 vCPUs (AMD EPYC).", "rev-vdW-DF2 search for a saddle and its ends in our DFT code, with the learned potential PET-MAD choosing the steps, 2 runs (84 atoms): 892 to 3,813 s each on 16 vCPUs (AMD EPYC, Intel Xeon).", "rev-vdW-DF2 relaxation of a slab in our DFT code (64 atoms): 78 s on 16 vCPUs (AMD EPYC).", "rev-vdW-DF2 single point on a slab in our DFT code, with a search for lower electronic states, 3 runs (64 to 84 atoms): 123 to 806 s each on 16 vCPUs (AMD EPYC, Intel Xeon).", "r²SCAN+rVV10 single point on a slab in our DFT code, with a search for lower electronic states, 2 runs (64 to 84 atoms): 470 to 859 s each on 16 vCPUs (AMD EPYC).", "optB88-vdW single point on a slab in our DFT code, with a search for lower electronic states, 2 runs (64 to 84 atoms): 329 to 463 s each on 16 vCPUs (Intel Xeon).", "RPBE single point on a slab in our DFT code, with a search for lower electronic states, 2 runs (64 to 84 atoms): 187 to 844 s each on 16 vCPUs (Intel Xeon).", "searches for saddles and their ends with a learned potential, and not DFT (84 atoms): 24 s on one shared H100.", "rev-vdW-DF2 force constants of an adsorbate by finite differences in our DFT code, 4 runs (84 atoms): 677 to 1,008 s each on 16 vCPUs (AMD EPYC)."]}